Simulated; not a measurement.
{"formula": "La3Mn4Sn4", "space_group": "Immm", "property": "orbital make-up of the electronic states", "method": {"name": "r²SCAN, with Löwdin's projections of the states", "program": "our DFT code", "known_error": "In our tests on 61 crystals, our DFT code and VASP agreed within 0.05 eV on a centre and 1 point on a share nine times in ten, but another choice of orbitals often changes a share by 10 to 60% of itself, and typically moves a centre by 0.1 eV, or by 0.3 for an early metal's d and 0.7 for a metal's p."}, "notes": ["Our DFT code projects the states on free atoms' orbitals, made orthogonal by Löwdin's method, and our own script averages over energy, so counts and shares are approximate.", "A shell's centre is the mean energy of the middle 80% of its filled states, over all its element's atoms, and its marks are the means around their 10% and 90% points. Its count includes its share of the bonds, so a formally empty shell has one too.", "Energies are from the Fermi level, and states are counted down to −12 eV, or −17 for La 5d, Sn 5s and Sn 5p. A shell may have gaps between its marks, so its centre is a mean and needn't be a level. Weight in a distant band can pull a mark far out, and the centre too.", "Densities of states are of both spins, and are converged to about 5%, except beside narrow peaks and in dips. Those at the Fermi level are averaged over about 0.1 eV, so beside a steep edge they take in its tail.", "The rest of the states lies in shells that aren't named, such as most elements' outer s, or in no orbital, as between the atoms. Most metals' empty p shells aren't projected on, so their neighbours' counts and shares take in part of that weight.", "The d shell of La is wide enough to take in part of the neighbours' states, so its weight in the filled states and at the Fermi level can be too high.", "The f shell of La is empty in the free atom, so its count is mixed in from other states, and its weight in the filled states and at the Fermi level depends much on the projection.", "These states are calculated without spin–orbit coupling, which would split Sn 5p.", "The remaining notes are on the crystal's structure and ground state.", "r²SCAN can give a metal moments that are too large, or that the real one lacks, and can choose the wrong order.", "r²SCAN's large moments on Mn made several metals' volumes over 5% too large in our tests."], "values": {"filled_shells": {"La 5d": {"electrons_per_atom": 2.3, "centre_eV": -2.22, "lower_mark_eV": -6.5, "upper_mark_eV": -0.4}, "La 4f": {"electrons_per_atom": 0.2, "centre_eV": -1.54, "lower_mark_eV": -4.3, "upper_mark_eV": -0.2}, "Mn 3d": {"electrons_per_atom": 5.5, "centre_eV": -3.4, "lower_mark_eV": -4.2, "upper_mark_eV": -1.4}, "Sn 5s": {"electrons_per_atom": 1.4, "centre_eV": -7.77, "lower_mark_eV": -8.7, "upper_mark_eV": -4.8}, "Sn 5p": {"electrons_per_atom": 3.2, "centre_eV": -2.44, "lower_mark_eV": -4.5, "upper_mark_eV": -1.0}}, "states_at_the_fermi_level_per_eV_per_atom": 0.49, "mean_states_per_eV_per_atom_in_ranges_from_the_fermi_level": {"−1.5 to 0 eV": 0.58, "−0.3 to 0 eV": 0.48, "0 to 0.3 eV": 0.31, "0 to 1.5 eV": 0.94}, "shares_at_the_fermi_level_percent": {"La 5d": 42, "Mn 3d": 31, "Sn 5p": 10, "La 4f": 4, "Sn 5s": 1, "the rest": 13}, "states_at_the_fermi_level_per_eV_per_atom_of_its_element": {"La 5d": 0.75, "La 4f": 0.067, "Mn 3d": 0.42, "Sn 5s": 0.01, "Sn 5p": 0.13}}, "structure": {"cell": {"a": 4.711, "b": 7.553, "c": 15.347}, "sites": [["La", "2a", 0, 0, 0], ["La", "4j", 0.5, 0, 0.3733], ["Mn", "8l", 0, 0.3156, 0.3273], ["Sn", "4h", 0, 0.1954, 0.5], ["Sn", "4i", 0, 0, 0.2177]], "relaxed_in": "r²SCAN", "starting_structure": "a calculated one from the Open Quantum Materials Database"}, "ground_state": {"method": "r²SCAN", "program": "our DFT code", "energy_above_hull_meV_per_atom": 0, "magnetic_order": "antiferromagnetic"}, "notes_on_the_results": {"notes": ["Within 1.5 eV of the Fermi level the density of states, per eV and atom and averaged over about 0.1 eV, is highest (1.56) at +1.30 eV. Within 1.5 eV of the Fermi level it is lowest (0.23) at +0.25 eV."]}, "run_times": {"this_property": ["Our DFT code, r²SCAN single point with density of states (11 atoms, 8×8×8 k-mesh, 15×15×15 k-mesh for the density of states, spin-polarised): 4.7 min on 16 vCPUs (AMD EPYC)."]}}